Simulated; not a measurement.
{"property": "adsorption energy", "adsorbate": "MeCHO", "adsorbate_name": "acetaldehyde", "adsorbate_formula": "C2H4O", "surface": "bare Ru(0001)", "series": ["Adsorption of aldehydes and ketones on bare Ru(0001), changing the groups on the carbonyl", "Adsorption of MeCHO on the close-packed faces of bare metals, changing the metal", "Adsorption of MeCHO on the metals, nitrides and oxides that meet in selective deposition, changing the surface", "Adsorption of MeCHO on Ru(0001), changing how the surface is ended"], "definition": "The energy of the slab with one adsorbate, less those of the relaxed clean slab and the free adsorbate, so that a negative one means binding. It has no zero-point, thermal or spin–orbit term.", "method": "Plane-wave PAW DFT, with a dipole correction and Gaussian smearing of 0.2 eV, extrapolated to none. r²SCAN+rVV10 relaxed the slabs at a cutoff of 570 eV with a shifted 2×2 mesh, and their energies are single points with a shifted 3×3 mesh. rev-vdW-DF2 and vdW-DF2 each relaxed the lowest structure and its references again, with no search of its own (so a looser form may be lower in it) and with the slab scaled to its own lattice, at 510 eV (570 for vdW-DF2). The free adsorbate is in a box, at Γ with 0.01 eV of smearing. The DFT code's cutoffs are the middle of a smooth edge, and its single points have its search for lower electronic states. The slab's runs have no spin.", "slab": "The slab was cut from the bulk crystal, with 4 atomic layers. The lowest 2 are held at the bulk's places. Its cell has 64 Ru, and one adsorbate on one side, which is 0.99 per nm².", "search": "The learned potential PET-MAD with D3 and another learned potential proposed poses from 240 starts and 48 further moves. DFT took a few steps in 10 trials, and went on to relax 4. The search was for the whole molecule, and didn't look for its reactions, whose products may lie much lower. Starts were put in contact, so a barrier may lie between the gas and a structure here.", "known_errors": "Against 16 measured energies of NH₃ and small organic molecules on Cu, Ag, Au and Pt, r²SCAN+rVV10 failed our check. It missed them by 0.22 eV on average (31% of their mean), always binding too strongly, and changes between like cases by 0.22 eV (42%). The other methods' errors in the energies were 11% in rev-vdW-DF2, 34% in vdW-DF2 and 55% in RPBE (4 cases). Against the RPA on its own structures, on Cu, Ru, Mo and TiN, r²SCAN+rVV10 bound molecules more strongly by 0.42 eV on average (44%, in 38 cases), and atoms and radicals by 0.45 eV (12%, in 17). rev-vdW-DF2 did so by 21% and 13%. In 70 random cases, two searches that were at least as thorough as this one differed by over 0.05 eV in five (by up to 1.2 eV, or about 50%), and in a sixth only one of them found a minimum with the molecule whole. So a lower structure is missed in a few per cent or more. In 25 cases, 1.3 to 2 times the area moved the energy by 0.02 eV on average (1%), and 0.19 at most. On ten metallic faces two more held layers moved CO's and O's energies by 0.06 eV on average (2%), and by 0.13 at most.", "adsorption_energy_eV": {"r²SCAN+rVV10": -1.44, "rev-vdW-DF2": -1.2, "vdW-DF2": -0.41}, "agreement": "The 3 functionals agree on the sign. They span 1.03 eV, or 72% of r²SCAN+rVV10's value.", "lower_product_from_another_start": {"about": "So in r²SCAN+rVV10 the whole adsorbate is at best metastable. The barrier to this wasn't calculated and may be high, and other products may lie lower.", "binding": "It is split into C2H3O (bonded to the surface's Ru) and H (bonded to the surface's Ru). Within the adsorbate 1 C–H bond opened.", "energy_from_the_same_zero_eV": {"r²SCAN+rVV10": -1.89, "rev-vdW-DF2": -1.65, "vdW-DF2": -0.91}}, "log10_of_the_desorption_rate_per_s": {"about": "Only an estimate, which takes the binding energy for the barrier. Its prefactor of 1e16 per second is assumed, and could be off by two or three powers of ten. Each 0.1 eV of error in the energy is about another, and r²SCAN+rVV10 mostly binds too strongly, so the true rate is probably higher, and may lie outside the range. A reaction may come first.", "150 °C": {"r²SCAN+rVV10": -1, "range_over_the_functionals": [-1, 11]}, "300 °C": {"r²SCAN+rVV10": 3, "range_over_the_functionals": [3, 12]}}, "in_r²SCAN+rVV10": {"geometry": {"about": "A bond here is a distance within 0.4 Å of the sum of two covalent radii, or 0.3 Å with H.", "binding": "1 of its C is bonded to 2 Ru of the surface; its O is bonded to 2 Ru of the surface; 1 of its H is bonded to 1 Ru of the surface.", "bonds_to_the_surface": {"adsorbate C (which had bonds to 1 C, 1 H and 1 O) to surface Ru": {"ang": [2.18, 2.23], "bond_index_ICOBI": [0.41, 0.31]}, "adsorbate O (which had bonds to 1 C) to surface Ru": {"ang": [2.14, 2.24], "bond_index_ICOBI": [0.32, 0.23]}, "adsorbate H (which had bonds to 1 C) to surface Ru": {"ang": [1.81], "bond_index_ICOBI": [0.15]}}, "height_of_its_lowest_O_over_the_outermost_Ru_ang": 1.78, "its_most_changed_bonds_free_and_adsorbed_ang": {"C–O": [[1.203, 1.348]], "C–H": [[1.114, 1.214], [1.087, 1.09], [1.093, 1.095], [1.093, 1.092]], "C–C": [[1.495, 1.509]]}, "angles_free_and_adsorbed_deg": {"at its bonded C": [[115.0, 120.3, 124.7], [105.9, 111.9, 115.4]]}, "largest_move_in_the_slab_but_for_H_ang": {"Ru": 0.1}, "shortest_distance_to_its_periodic_images_ang": 7.86}, "parts_of_the_energy_eV": {"straining_the_slab": 0.14, "straining_the_adsorbate": 1.8, "joining_the_two_in_those_shapes": -3.38}, "rVV10's_term_within_the_whole_eV": -0.37, "bader_charges_e": {"net_on_the_adsorbate's_atoms": -0.56, "at_its_closest_bonds_before_and_after": {"adsorbate C (which had bonds to 1 C, 1 H and 1 O)": [1.09, 0.41], "adsorbate H (which had bonds to 1 C)": [0.0, -0.02], "adsorbate O (which had bonds to 1 C)": [-1.17, -1.06], "surface Ru": [-0.06, 0.15]}}, "dipole_of_the_free_adsorbate_debye": 2.85, "work_function_clean_and_covered_eV": [5.15, 4.64], "d_band_centre_of_the_clean_site_from_the_fermi_level_eV": {"Ru": -1.59}, "other_relaxed_structures": [{"binding": "1 of its C is bonded to 1 Ru of the surface; its O is bonded to 2 Ru of the surface.", "closest_bonds": ["adsorbate C (which had bonds to 1 C, 1 H and 1 O) to surface Ru, 2.13 Å", "adsorbate O (which had bonds to 1 C) to surface Ru, 2.13 Å"], "energy_from_the_same_zero_eV": -1.43}, {"binding": "Its O is bonded to 1 Ru of the surface.", "closest_bonds": ["adsorbate O (which had bonds to 1 C) to surface Ru, 2.15 Å"], "energy_from_the_same_zero_eV": -0.91}], "structure": {"about": "In Å, from the slab's nearest atom, with z along the outward normal.", "cell_ang": [[10.788, 0.0, 0.0], [-5.394, 9.343, 0.0], [0.0, 0.0, 27.0]], "adsorbate": ["C 1.65 -0.75 2.96", "C 1.34 0.14 1.77", "O 2.00 1.32 1.74", "H 2.73 -0.88 3.05", "H 1.18 -1.72 2.83", "H 1.27 -0.28 3.87", "H 0.14 0.29 1.78"], "nearest_atoms_of_the_slab": ["Ru 0.00 0.00 0.00", "Ru 1.38 2.37 -0.01", "Ru 2.67 0.01 0.05", "Ru 1.36 -2.35 -0.05", "Ru 4.09 2.38 -0.06", "Ru -1.36 2.38 -0.05", "Ru -2.70 0.02 -0.05", "Ru -1.35 -2.33 -0.05", "Ru 4.07 -2.32 -0.05", "Ru 2.71 4.72 -0.05"]}}, "as_the_other_functionals_relaxed_it": {"rev-vdW-DF2": {"lattice_longer_by_percent": 0.5, "bond_from_its_C_to_Ru_ang": 2.19}, "vdW-DF2": {"lattice_longer_by_percent": 3.6, "binding": "Its O is bonded to 1 Ru of the surface; 1 of its C is bonded to 1 Ru of the surface; 1 of its H is bonded to 1 Ru of the surface.", "bond_from_its_O_to_Ru_ang": 2.09}}, "orbital_levels_from_the_vacuum_eV": {"about": "An empty level within 1.2 eV of the vacuum is left out.", "r²SCAN+rVV10": {"free_adsorbate": {"highest_filled": -6.19, "lowest_empty": -1.66}}}, "runs_below": "They are those on the slab with its adsorbate, and any that ran out of memory. The references' had like inputs, and are left out with their warnings. The first steps were stopped after six on purpose, which the DFT code can call a failure.", "run_times": ["relaxations with a learned potential, and not DFT (71 atoms): 24 s on one shared H100.", "search for poses with the learned potential PET-MAD-S 1.6.0 and D3 (71 atoms): 852 s on 16 vCPUs (AMD EPYC).", "r²SCAN+rVV10 first steps from several poses in the DFT code, 3 runs (71 atoms): 516 to 1,062 s each on 8 vCPUs (AMD EPYC).", "r²SCAN+rVV10 relaxation, 2 runs (71 atoms): 280 to 445 s each on 8 vCPUs (AMD EPYC).", "r²SCAN+rVV10 single point, 4 runs (71 atoms): 378 to 745 s each on 8 vCPUs (AMD EPYC).", "rev-vdW-DF2 relaxation, 2 runs (71 atoms): 250 to 440 s each on 8 vCPUs (AMD EPYC).", "rev-vdW-DF2 single point, 2 runs (71 atoms): 106 to 132 s each on 8 vCPUs (AMD EPYC).", "vdW-DF2 relaxation, 2 runs (71 atoms): 338 to 502 s each on 8 vCPUs (AMD EPYC).", "vdW-DF2 single point, 2 runs (71 atoms): 121 s each on 8 vCPUs (AMD EPYC)."]}